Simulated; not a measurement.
{"formula": "LaMg3Ga2", "space_group": "C2/m", "property": "Bader charges", "method": {"name": "r²SCAN, with Bader's analysis of the density", "program": "our DFT code", "known_error": "In our tests on over 100 crystals, our DFT code's and VASP's mean charges of an element differed by 0.01 e in the median, and by about 0.3 e at most, in perchlorates, where our DFT code's match a calculation with all the electrons."}, "notes": ["Sites are numbered by element in the order of the structure's list, and are given only where an element's atoms differ by 0.05 e or more.", "A Bader charge is not an oxidation state: in a salt it's usually smaller, and in an alloy it also counts how the atoms share the space.", "Our own script averages the atoms' charges, and gives any maximum of the density on a bond between two like atoms of a non-metal or metalloid to those atoms.", "Electrons between the atoms, as in an electride, count as an atom's unless the density has a maximum there."], "structure": {"cell": {"a": 16.501, "b": 4.488, "c": 8.307, "beta": 116.56}, "sites": [["La", "4i", 0.1465, 0, 0.0683], ["Mg", "4i", 0.0427, 0, 0.3691], ["Mg", "4i", 0.3157, 0, 0.5493], ["Mg", "4i", 0.3983, 0, 0.2985], ["Ga", "4i", 0.2, 0, 0.7128], ["Ga", "4i", 0.4834, 0, 0.842]], "relaxed_in": "r²SCAN", "starting_structure": "a calculated one from the Alexandria database"}, "values": {"mean_charges_e": {"La": 1.38, "Mg": 1.31, "Ga": -2.65}, "charges_of_unlike_sites_e": {"Mg1": 1.26, "Mg2": 1.36, "Mg3": 1.31, "Ga1": -2.98, "Ga2": -2.32}, "mean_basin_volumes_Å3": {"La": 26.1, "Mg": 9.1, "Ga": 42.1}}, "ground_state": {"method": "r²SCAN", "program": "our DFT code", "energy_above_hull_meV_per_atom": 25, "magnetic_order": "none"}, "run_times": {"this_property": ["Our DFT code, r²SCAN single point with Bader charges (12 atoms, 384 k-points): 22 s on 16 vCPUs (AMD EPYC)."]}}